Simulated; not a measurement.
{"formula": "CdGa4As4S", "space_group": "R3m", "property": "quasiparticle band gap", "method": {"name": "G₀W₀ from r²SCAN, without phonons or spin–orbit coupling, but for the values that name the coupling", "program": "dft", "known_error": "In our tests on 44 semiconductors without heavy atoms, none an oxide, G₀W₀ from r²SCAN missed the measured band gap by 0.15 eV on average, and was more often too wide."}, "notes": ["For the gap with spin–orbit coupling, each band edge is moved as the coupling moves it in r²SCAN.", "The DFT code gives the quasiparticle levels, and our own scripts extrapolate them in plane waves and k-points and interpolate them onto a denser mesh of k-points."], "structure": {"cell": {"a": 4.02, "c": 49.762}, "sites": [["Cd", "3a", 0, 0, 0], ["Ga", "3a", 0, 0, 0.1997], ["Ga", "3a", 0, 0, 0.4016], ["Ga", "3a", 0, 0, 0.5984], ["Ga", "3a", 0, 0, 0.8006], ["As", "3a", 0, 0, 0.0521], ["As", "3a", 0, 0, 0.2492], ["As", "3a", 0, 0, 0.4512], ["As", "3a", 0, 0, 0.8502], ["S", "3a", 0, 0, 0.6447]], "relaxed_in": "r²SCAN", "starting_structure": "a calculated one from the Materials Project"}, "values": {"band_gap_eV": 1.33, "gap_type": "direct", "valence_top_at": "Γ", "conduction_bottom_at": "Γ", "least_direct_gap_eV": 1.33, "numerical_error_eV": 0.07, "quasiparticle_weight_at_valence_top": 0.77, "quasiparticle_weight_at_conduction_bottom": 0.78, "gap_between_the_same_states_in_r²SCAN_eV": 0.87, "gap_between_the_same_states_with_bare_exchange_eV": 6.0, "band_gap_with_spin_orbit_eV": 1.22, "least_direct_gap_with_spin_orbit_eV": 1.22}, "ground_state": {"method": "r²SCAN", "program": "dft", "energy_above_hull_meV_per_atom": 7, "band_gap_eV": 0.87, "magnetic_order": "none"}, "notes_on_the_results": {"notes": ["On 49 k-points, with the screening and the empty bands cut off at 100 eV, G₀W₀'s gap is an unconverged 1.40 eV. Extrapolating the mesh, from 25 and 49 points, changes that by +0.04 eV. Extrapolating the basis, by runs with harder PAW files and cutoffs of up to 260 eV on a coarser mesh, and by a remainder that is fitted to higher cutoffs in small cells, changes it by −0.11 eV. The numerical error is about ±0.07 eV, mostly from the basis."]}, "run_times": {"this_property": ["G₀W₀@r²SCAN quasiparticle energies with their ground state, 4 runs (10 atoms): from 14 s (4 k-points, 596 bands, 100 eV screening cutoff) to 66 s (4 k-points, 1,202 bands, 165 eV screening cutoff) on 4 vCPUs (AMD EPYC), summing to 2.7 min.", "G₀W₀@r²SCAN quasiparticle energies with their ground state, 2 runs (10 atoms): 38 s (4 k-points, 2,295 bands, 260 eV screening cutoff) and 48 s (49 k-points, 596 bands, 100 eV screening cutoff) on 16 vCPUs (AMD EPYC).", "r²SCAN single point with band energies (10 atoms, 121 k-points, bands at 7 k-points): 23 s on 4 vCPUs (AMD EPYC).", "r²SCAN+SOC single point with band energies (10 atoms, 100 k-points, with a search for the band edges over many further k-points): 31 s on 16 vCPUs (AMD EPYC).", "Together these used 44 vCPU-minutes."]}}